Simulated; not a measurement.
{"formula": "Sr4ScTi3O12", "space_group": "Im-3m", "property": "relaxed structure and formation energy", "method": {"name": "r²SCAN", "program": "dft", "known_error": "On oxides and halides in our tests, it missed measured formation enthalpies by 0.07 eV per atom and volumes by 1% on average. Its competing phases and elements may have used any of our builds. Put on one zero, their energies agreed within 0.13 meV per atom in nine of ten, but about one magnetic run in fifty ended in another state."}, "notes": ["A learned potential took the relaxation's first steps, and DFT finished it. No distortion of lower symmetry was looked for, except any that an order of spins or orbitals brings, so the crystal may be unstable against one.", "The hull is built from a list of measured and predicted phases of these elements, in the same method. Most of those were relaxed by a learned potential and then loosely by DFT, which in a few left the potential's cell as it was.", "In our tests the cohesive energies of 22 transition metals missed by 0.4 eV per atom on average, and a compound carries its elements' errors in proportion.", "The states at the Fermi level are averaged over about 0.1 eV.", "A label such as O1 counts that element's sites, in the structure's order.", "Our list of phases has no other structure of this formula, so none was compared.", "Without a U, r²SCAN can turn an insulating oxide or halide with moments into a metal.", "r²SCAN can give a metal moments that are too large, or that the real one lacks, and can choose the wrong order."], "caution": "Some of these results are doubtful; see the notes after them.", "values": {"formation_energy_eV_per_atom": -3.355, "energy_above_hull_meV_per_atom": 31, "cohesive_energy_eV_per_atom": 6.32, "band_gap_eV": 0.0, "states_at_fermi_level_per_eV_per_atom": 0.28, "unenhanced_sommerfeld_coefficient_mJ_per_K2_per_mol_of_atoms": 0.67, "density_g_per_cm3": 4.9, "volume_Å3_per_atom": 12.38, "magnetic_order": "ferromagnetic", "kind_of_order_is_decided_in_this_method": false, "net_moment_μB_per_formula_unit": 0.97, "dimensions_of_bonding": 3, "is_polar": false, "nearest_neighbours_Å": {"Ti–O": 1.9, "Sc–O": 2.05, "Sr–O": 2.8}, "neighbours": {"Sr": "12 O at 2.80 Å [SrO₁₂ cuboctahedron]", "Sc": "6 O at 2.05 Å [ScO₆ octahedron]", "Ti": "6 O (2 at 1.90 and 4 at 1.98 Å) [TiO₆ octahedron]", "O1": "2 Ti at 1.98 Å (180° apart) and 4 Sr at 2.80 Å", "O2": "1 Ti at 1.90 Å, 1 Sc at 2.05 Å (Ti–O–Sc 180°) and 4 Sr at 2.80 Å"}, "shortest_distances_of_other_pairs_Å": {"Sr–Sc": 3.43, "Sr–Ti": 3.43, "Sr–Sr": 3.96, "Sc–Ti": 3.96, "Ti–Ti": 3.96}, "lowest_mixture_of_other_formulas": [{"formula": "SrTiO3", "space_group": "I4/mcm", "share_of_atoms": 0.75, "formation_energy_eV_per_atom": -3.454, "structure_is_from": "the Materials Project"}, {"formula": "SrSc2O4", "space_group": "Pnma", "share_of_atoms": 0.175, "formation_energy_eV_per_atom": -3.647, "structure_is_from": "the Materials Project"}, {"formula": "SrO2", "space_group": "C2/c", "share_of_atoms": 0.075, "formation_energy_eV_per_atom": -2.097, "structure_is_from": "OQMD"}], "energy_above_that_mixture_meV_per_atom": 31}, "structure": {"cell": {"a": 7.911}, "sites": [["Sr", "8c", 0.25, 0.25, 0.25], ["Sc", "2a", 0, 0, 0], ["Ti", "6b", 0, 0.5, 0.5], ["O", "12d", 0.25, 0, 0.5], ["O", "12e", 0.2595, 0, 0]], "relaxed_in": "r²SCAN", "before_relaxation": {"source": "a calculated one from the Alexandria database", "space_group": "Im-3m", "cell": {"a": 7.986}, "sites": [["Sr", "8c", 0.25, 0.25, 0.25], ["Sc", "2a", 0, 0, 0], ["Ti", "6b", 0, 0.5, 0.5], ["O", "12d", 0.25, 0, 0.5], ["O", "12e", 0.2594, 0, 0]]}}, "notes_on_the_results": {"notes": ["Through its 12 O, Sr shares faces with 6 Sr, 2 Sc and 6 Ti, and corners with 12 Sr. Through its 6 O, Sc shares faces with 8 Sr, and corners with 6 Ti. Through its 6 O, Ti shares faces with 8 Sr, and corners with 2 Sc and 4 Ti (Ti–O–Ti 180°).", "The formation energy is relative to fcc Sr (ferromagnetic in r²SCAN, unlike the real metal; the moments lower that metal by about 8 meV per Sr atom), hcp Sc (ferromagnetic in r²SCAN, unlike the real metal; the moments lower that metal by about 40 meV per Sc atom), ω-Ti (lower in r²SCAN than its usual form) and O₂ molecules.", "The SrO₂ in the mixture lies 9 meV per atom below a measured form, which is in space group I4/mmm (COD 1010114).", "The magnetic order is undecided, since the lowest states are too close to rank with confidence.", "Its Fermi level lies about 0.3 eV below a gap of about 2.6 eV, with 1 hole between them for every 20 atoms. A functional without exact exchange, or a high symmetry, can spread out a carrier that the real crystal traps."]}, "run_times": {"relaxation_and_ground_state": ["The learned potential PET-MAD, first guess at the structure, which DFT may not use (20 atoms): 12 s on 4 vCPUs (AMD EPYC).", "r²SCAN single point, 6 runs (20 atoms): from 8 s (5×5×5 k-mesh, light settings) to 19 s (8×8×8 k-mesh) on 4 vCPUs (AMD EPYC), summing to 79 s.", "r²SCAN single point, 3 runs (spin-polarised): from 15 s (20 atoms, 8×8×8 k-mesh) to 20 s (40 atoms, 54 k-points, light settings) on 16 vCPUs (AMD EPYC), summing to 51 s.", "r²SCAN relaxation (20 atoms, 6×6×6 k-mesh, 4 steps): 11 s on 16 vCPUs (AMD EPYC).", "r²SCAN single point with band energies, 2 runs (20 atoms, 8×8×8 k-mesh, spin-polarised): 13 s (bands at 4 k-points) and 18 s (bands at 50 k-points) on 16 vCPUs (AMD EPYC).", "Together these used 31 vCPU-minutes."]}}